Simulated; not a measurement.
{"material": "amorphous B₈₀Si₂₀ at 2.431 g/cm³", "family": "covalent amorphous films", "design": {"base": "B", "second": "Si", "second_percent": 20, "third": null, "third_percent": 0, "fourth": null, "fourth_percent": 0, "packing": 101}, "nominal_atomic_percent": {"B": 80.0, "Si": 20.0}, "method": "One cell of this glass, which learned potentials quenched from the melt and DFT then relaxed. One cell's values scatter about the glass's. Springs hindered gas molecules from forming while it was hot, and where there is Si they also hinder any O from bonding to C or H. The density is an input. So fast a quench leaves far more dangling bonds than a real film has, and the composition may really crystallise or unmix. VASP then calculated the cells in r²SCAN+rVV10 at one k-point, without spin. A cell counts as relaxed if no force is over 0.15 eV/Å. A learned potential proposes how the ions follow a strain or a field, and directions in which it slides are pinned. That can leave one cell's modulus a fifth too high. The moduli are Voigt's averages, an upper bound. Neighbours are counted within 0.4 Å of the sum of their covalent radii but not across four-membered rings, and their means are over the atoms other than hydrogen. The mean bond length averages each kind of bond's median, and leaves out bonds to hydrogen. The formation energy is from the elements' crystals and molecules, whose runs had their own cutoff and k-meshes, with no correction. The electrons' responses are plain r²SCAN's. The spectrum is of independent electrons on a finer mesh, with the empty bands raised by HSE06's shift. The index is at 633 nm, from ε∞ in a finite field, with that spectrum's dispersion. A defect's absorption can pull a cell's index below √ε∞.", "check_against_measurements": {"summary": "Against measurements on deposited films, at their measured densities, this method's mean error, and its root-mean-square error in a change, were: Young's modulus 15% high and 31% (9 cases, and 4 with no value); index 31% high and 76% (10 cases, and 7 with no value); dielectric constant κ 4% low and 23% (13 cases, and 1 with no value). Over amorphous materials of all sorts, they were 1% high and 2% for 50 bond lengths, and 1% high and 13% for 53 coordination numbers. The index did no better than predicting no change. No formation energy or thermal conductivity was compared.", "properties": {"Young's modulus": {"bar": "missed, with an error in a change of 31%, against a bar of 22% and 143% for predicting no change", "least_change_taken_as_resolved": "37%"}, "dielectric constant κ": {"bar": "missed, with an error in a change of 23%, against a bar of 15% and 40% for predicting no change", "least_change_taken_as_resolved": "27%"}, "mean bond length": {"bar": "missed, with an error in a change of 2.7% among films, against a bar of 2% and 22% for predicting no change", "least_change_taken_as_resolved": "4%"}, "mean coordination number": {"bar": "missed, with an error in a change of 13% (15% among films), against a bar of 10% and 69% for predicting no change", "least_change_taken_as_resolved": "17%"}}, "failed": {"refractive index": "an error in a change of 76%, against a bar of 3.5% and 18% for predicting no change"}}, "atoms_in_the_cell": {"B": 80, "Si": 20}, "density_g_per_cm3": 2.431, "youngs_modulus_gpa": 257.02, "mean_coordination": 5.52, "mean_bond_length_angstrom": 1.885, "formation_energy_ev_per_atom": 0.265, "pressure_gpa": -3.33, "bulk_modulus_gpa": 149.788, "shear_modulus_gpa": 105.855, "hse06_gap_between_levels_at_gamma_ev": 0.482, "failures": ["It gave no response to a field. Its ε∞ was very uneven or far too large, as a level in the gap can make it, and is left out."], "structure_from_the_learned_potential": {"cubic_cell_side_angstrom": 9.914, "positions_angstrom": {"B": [[9.888, 0.115, 8.281], [1.032, 9.409, 3.912], [3.774, 1.506, 8.647], [5.766, 7.144, 8.825], [6.739, 4.473, 2.57], [0.422, 8.864, 6.96], [2.056, 3.68, 9.265], [7.651, 5.575, 3.617], [5.318, 7.287, 3.983], [9.117, 3.857, 0.088], [1.258, 2.065, 2.652], [6.662, 6.345, 4.905], [7.217, 6.255, 2.01], [4.995, 5.882, 4.94], [9.516, 9.608, 2.836], [6.429, 2.53, 2.349], [0.83, 4.337, 0.519], [4.602, 7.51, 7.607], [4.92, 4.125, 8.62], [0.283, 1.106, 3.806], [3.882, 3.076, 9.656], [4.017, 4.897, 7.416], [3.38, 7.857, 6.433], [4.445, 4.443, 4.104], [4.037, 6.211, 6.333], [1.365, 2.678, 7.895], [2.77, 8.806, 1.612], [1.812, 9.675, 7.466], [8.637, 9.606, 7.163], [3.267, 6.213, 0.139], [6.266, 4.661, 4.353], [2.66, 9.29, 3.285], [2.223, 6.653, 5.854], [1.545, 7.617, 7.413], [1.282, 8.254, 2.491], [9.771, 4.598, 6.135], [0.735, 6.323, 8.401], [8.159, 4.626, 8.772], [3.934, 7.614, 1.131], [8.949, 8.461, 5.895], [4.264, 1.864, 6.997], [1.992, 0.928, 3.812], [8.403, 4.103, 7.107], [9.058, 0.306, 1.233], [3.056, 8.416, 8.12], [8.491, 2.897, 8.484], [3.392, 4.706, 9.074], [0.506, 8.447, 5.178], [3.448, 4.609, 2.696], [7.351, 9.504, 8.362], [6.675, 9.653, 6.831], [9.447, 5.613, 9.548], [4.148, 5.825, 1.609], [2.829, 0.18, 8.769], [5.126, 2.427, 8.432], [4.058, 7.531, 9.278], [9.064, 5.735, 7.575], [9.685, 8.564, 1.331], [7.908, 0.009, 5.64], [7.157, 8.102, 9.29], [1.375, 3.952, 6.74], [9.577, 1.583, 2.27], [1.823, 5.45, 9.488], [9.74, 2.914, 6.797], [0.669, 2.704, 9.654], [2.625, 5.088, 6.476], [0.815, 1.382, 0.862], [1.91, 7.272, 9.321], [6.45, 8.113, 7.604], [2.029, 0.073, 0.351], [4.278, 5.983, 3.352], [0.314, 9.69, 0.051], [5.05, 3.47, 7.021], [9.836, 1.815, 8.202], [1.374, 8.383, 0.636], [2.476, 1.418, 7.503], [5.878, 5.381, 1.373], [5.48, 6.958, 2.177], [1.092, 5.664, 6.884], [6.988, 7.266, 3.441]], "Si": [[7.038, 0.882, 1.088], [3.485, 3.522, 5.597], [5.276, 0.639, 5.614], [8.478, 7.118, 0.654], [6.727, 2.006, 4.331], [2.883, 1.322, 5.529], [1.447, 4.078, 2.52], [6.309, 5.266, 9.334], [4.486, 2.989, 1.719], [2.976, 1.058, 1.963], [9.004, 1.683, 5.316], [8.345, 3.167, 1.838], [8.144, 8.8, 3.994], [4.07, 8.731, 4.665], [6.918, 1.591, 8.8], [1.178, 6.878, 4.018], [5.689, 8.587, 0.687], [7.759, 6.994, 6.547], [9.606, 5.079, 4.116], [6.757, 3.687, 6.035]]}}, "structure_relaxed_by_dft": {"cubic_cell_side_angstrom": 9.914, "positions_angstrom": {"B": [[9.688, 0.075, 8.351], [1.107, 9.364, 4.055], [3.68, 1.573, 8.533], [5.784, 7.132, 8.844], [6.718, 4.475, 2.528], [0.31, 8.756, 7.147], [2.098, 3.684, 9.214], [7.685, 5.545, 3.538], [5.235, 7.234, 3.92], [9.141, 3.858, 0.067], [1.241, 2.022, 2.647], [6.613, 6.241, 4.889], [7.239, 6.229, 1.959], [4.852, 5.864, 4.874], [9.584, 9.469, 2.896], [6.423, 2.559, 2.286], [0.832, 4.353, 0.48], [4.653, 7.532, 7.616], [4.912, 4.165, 8.599], [0.308, 1.029, 3.819], [3.835, 3.106, 9.592], [4.03, 4.972, 7.383], [3.452, 7.888, 6.417], [4.289, 4.406, 4.108], [4.142, 6.299, 6.393], [1.32, 2.638, 7.855], [2.793, 8.841, 1.633], [1.693, 9.578, 7.745], [8.623, 9.556, 7.088], [3.299, 6.21, 0.198], [6.137, 4.596, 4.242], [2.715, 9.312, 3.332], [2.032, 6.814, 5.908], [1.665, 7.78, 7.399], [1.308, 8.284, 2.554], [9.784, 4.561, 6.057], [0.74, 6.438, 8.322], [8.196, 4.649, 8.731], [3.963, 7.643, 1.172], [9.075, 8.36, 5.854], [4.262, 1.936, 6.875], [2.027, 0.93, 3.843], [8.424, 4.115, 7.055], [9.016, 0.218, 1.32], [3.108, 8.463, 8.142], [8.432, 2.922, 8.482], [3.409, 4.78, 9.082], [0.823, 8.274, 5.385], [3.439, 4.522, 2.622], [7.441, 9.509, 8.422], [6.756, 9.737, 6.889], [9.513, 5.609, 9.542], [4.186, 5.899, 1.727], [2.886, 0.187, 8.819], [5.063, 2.451, 8.364], [4.062, 7.539, 9.299], [9.115, 5.709, 7.505], [9.701, 8.538, 1.345], [7.985, 9.902, 5.588], [7.188, 8.09, 9.308], [1.397, 3.94, 6.688], [9.59, 1.544, 2.251], [1.812, 5.495, 9.502], [9.72, 2.898, 6.746], [0.692, 2.718, 9.644], [2.558, 5.2, 6.542], [0.83, 1.392, 0.865], [2.036, 7.278, 9.41], [6.503, 8.094, 7.604], [2.027, 0.092, 0.372], [3.679, 5.97, 3.53], [0.316, 9.695, 0.095], [5.037, 3.541, 6.988], [9.771, 1.834, 8.2], [1.386, 8.384, 0.66], [2.29, 1.261, 7.525], [5.851, 5.407, 1.375], [5.584, 7.019, 2.103], [0.985, 5.64, 6.841], [6.923, 7.211, 3.424]], "Si": [[7.013, 0.857, 1.062], [3.397, 3.592, 5.663], [5.395, 0.685, 5.634], [8.522, 7.08, 0.639], [6.748, 2.199, 4.301], [2.702, 1.432, 5.622], [1.405, 4.015, 2.448], [6.324, 5.265, 9.334], [4.441, 2.915, 1.674], [2.993, 1.04, 1.976], [8.993, 1.7, 5.246], [8.358, 3.134, 1.809], [8.144, 8.711, 4.013], [4.163, 8.772, 4.676], [6.851, 1.61, 8.772], [1.62, 6.662, 3.802], [5.709, 8.601, 0.67], [7.764, 6.948, 6.518], [9.688, 5.067, 4.041], [6.729, 3.858, 6.059]]}}, "run_times": ["melt and quenches on learned NEPs in LAMMPS, and an anneal on PET-MAD-S 1.6, 6 runs (100 atoms): 4,742 to 6,138 s each on 4 vCPUs (AMD EPYC).", "r²SCAN+rVV10 relaxation in VASP, 6 runs (100 atoms): 337 to 1,178 s each on 16 vCPUs (AMD EPYC, Intel Xeon).", "r²SCAN response to a field in VASP, 4 runs (100 atoms): 738 to 1,276 s each on 16 vCPUs (AMD EPYC, Intel Xeon).", "r²SCAN+rVV10 force constants in VASP, 3 runs (100 atoms): 513 to 812 s each on 16 vCPUs (AMD EPYC).", "r²SCAN+rVV10 elastic constants in VASP, 5 runs (100 atoms): 393 to 1,053 s each on 16 vCPUs (AMD EPYC, Intel Xeon).", "HSE06 levels in VASP, 4 runs (100 atoms): 52 to 67 s each on 16 vCPUs (AMD EPYC).", "r²SCAN optical spectrum in VASP, 4 runs (100 atoms): 163 to 267 s each on 16 vCPUs (AMD EPYC, Intel Xeon).", "r²SCAN+rVV10 force constants in VASP, with no result: 234 s on 16 vCPUs (Intel Xeon).", "r²SCAN+rVV10 elastic constants in VASP, with no result: 323 s on 16 vCPUs (Intel Xeon)."]}